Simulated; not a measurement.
{"material": "amorphous Ta₅₂Lu₂₉Al₁₉ oxide", "family": "amorphous high-κ oxides", "design": {"base": "Ta", "second": "Al", "second_percent": 19, "third": "Lu", "third_percent": 29, "fourth": null, "fourth_percent": 0, "nitrogen": 0}, "nominal_atomic_percent": {"Al": 6.29, "Lu": 9.6, "O": 66.89, "Ta": 17.22}, "method": "The learned potential PET-MAD-S 1.6 cooled 6 melts of about 101 atoms (starting temperature 4200 to 4500 K) at 92 to 98 K/ps, with its pressure corrected to DFT's, to 45% of their starting temperature, and then to 300 K in a few ps. r²SCAN+rVV10 then relaxed each glass's atoms and volume at 0 K. Springs kept the hot anions from pairing. So fast a quench leaves more disorder than a real glass has, and the composition may really crystallise or unmix. VASP then calculated the cells in r²SCAN+rVV10 at one k-point, without spin. A cell counts as relaxed if no force is over 0.15 eV/Å. A learned potential proposes how the ions follow a strain or a field, and directions in which it slides are pinned. That can leave one cell's modulus a fifth too high. The moduli are Voigt's averages, an upper bound. Neighbours are counted within 1.32 times the cation's usual distance to its three nearest anions, and their means are over the cations. The mean bond length averages each kind of bond's median. The formation energy is from the elements' crystals and molecules, whose runs had their own cutoff and k-meshes, with no correction. The electrons' responses are plain r²SCAN's. The spectrum is of independent electrons on a finer mesh, with the empty bands raised by HSE06's shift. Tauc's line is fitted where α is 30,000 to 200,000 per cm, and no gap is given where it ends well below the cells' lowest transitions. The index is at 633 nm, from ε∞ in a finite field, with that spectrum's dispersion.", "check_against_measurements": {"summary": "Against measurements on dense films and bulk glasses of oxides and oxynitrides, this method's mean error, and its root-mean-square error in a change, were: density 1% low and 5% (45 cases); Young's modulus 18% low and 21% (29 cases); index 1% high and 3% (34 cases); dielectric constant κ 3% low and 37% (76 cases); Tauc gap 13% low and 23% (31 cases, and 1 with no value). Over amorphous materials of all sorts, they were 1% high and 2% for 50 bond lengths, and 1% high and 13% for 53 coordination numbers. No formation energy or thermal conductivity was compared.", "properties": {"density": {"bar": "met", "least_change_taken_as_resolved": "12%"}, "Young's modulus": {"bar": "missed, with an error in a change of 21% (23% among films), against a bar of 11% and 64% for predicting no change", "least_change_taken_as_resolved": "26%"}, "refractive index": {"bar": "missed, with an error in a change of 4.1% among films, against a bar of 3.5% and 19% for predicting no change", "least_change_taken_as_resolved": "7%"}, "dielectric constant κ": {"bar": "missed, with an error in a change of 37% (45% among films), against a bar of 15% and 90% for predicting no change", "least_change_taken_as_resolved": "57%"}, "Tauc gap": {"bar": "missed, with an error in a change of 23%, against a bar of 9% and 39% for predicting no change", "least_change_taken_as_resolved": "26%"}, "mean bond length": {"bar": "missed, with an error in a change of 2.7% among films, against a bar of 2% and 22% for predicting no change", "least_change_taken_as_resolved": "4%"}, "mean coordination number": {"bar": "missed, with an error in a change of 13% (15% among films), against a bar of 10% and 69% for predicting no change", "least_change_taken_as_resolved": "17%"}}}, "density_g_per_cm3": {"mean": 7.502, "standard_error": 0.161, "cells": 5}, "youngs_modulus_gpa": {"mean": 101.703, "standard_error": 6.746, "cells": 4}, "refractive_index": {"mean": 2.009, "standard_error": 0.021, "cells": 3}, "static_dielectric_constant": {"mean": 16.238, "standard_error": 0.994, "cells": 3}, "tauc_gap_ev": {"mean": 4.815, "standard_error": 0.135, "cells": 3}, "mean_coordination": {"mean": 5.663, "standard_error": 0.078, "cells": 5}, "mean_bond_length_angstrom": {"mean": 2.036, "standard_error": 0.006, "cells": 5}, "formation_energy_ev_per_atom": {"mean": -3.258, "standard_error": 0.007, "cells": 5}, "reuss_lower_bound_on_youngs_modulus_gpa": 87.112, "neighbours": {"Al": {"O": {"number": 4.5, "median_distance_angstrom": 1.786}}, "Lu": {"O": {"number": 6.438, "median_distance_angstrom": 2.255}}, "O": {"Al": {"number": 0.43, "median_distance_angstrom": 1.786}, "Lu": {"number": 0.922, "median_distance_angstrom": 2.255}, "Ta": {"number": 1.454, "median_distance_angstrom": 1.971}}, "Ta": {"O": {"number": 5.663, "median_distance_angstrom": 1.971}}}, "spectrum": {"note": "Near and below the gap it includes the defect states that so fast a quench leaves.", "photon_energy_ev": [3.8, 4.3, 4.8, 5.3, 5.8, 6.3, 6.8, 7.3, 7.8], "epsilon_2": [0.0, 0.0, 0.024, 0.378, 1.351, 2.746, 3.916, 4.281, 4.209]}, "notes_on_the_results": {"remarks": ["Cell 1 gave no elastic constants. They came out unstable, which this method's noise can cause.", "Cell 3 gave no relaxation. The relaxation stalled.", "HSE06's highest filled and lowest empty levels at Γ, which may be a defect's, lie 4.88, 4.86, 4.62 eV apart in the cells. It puts the six levels on each side of the gap 1.12 eV further apart, on average, than r²SCAN does.", "Tauc's line is fitted to the cells' mean r²SCAN spectrum of independent electrons, raised by that much, where α is 30,000 to 200,000 cm⁻¹. α first reaches 10,000 cm⁻¹ at 5.05 eV and 100,000 cm⁻¹ at 5.65 eV.", "The cells' own indices are 1.981, 1.994, 2.050, and those cells' mean density is 7.639 g/cm³."]}, "run_times": ["melt and quench on the learned potential PET-MAD-S 1.6 (with VASP's single points, to correct its pressure), 6 runs (97 to 103 atoms): 3,366 to 5,742 s each on 4 vCPUs (Intel Xeon).", "r²SCAN+rVV10 relaxation in VASP, 6 runs (97 to 103 atoms): 1,863 to 8,209 s each on 16 vCPUs (AMD EPYC, Intel Xeon).", "r²SCAN response to a field in VASP, 3 runs (97 to 102 atoms): 3,034 to 3,993 s each on 16 vCPUs (AMD EPYC).", "r²SCAN+rVV10 force constants in VASP, 3 runs (97 to 102 atoms): 958 to 1,068 s each on 16 vCPUs (AMD EPYC).", "r²SCAN+rVV10 elastic constants in VASP, with no result: 2,028 s on 16 vCPUs (AMD EPYC).", "HSE06 levels in VASP, 3 runs (97 to 102 atoms): 479 to 577 s each on 16 vCPUs (AMD EPYC).", "r²SCAN optical spectrum in VASP, 3 runs (97 to 102 atoms): 787 to 1,409 s each on 16 vCPUs (AMD EPYC).", "r²SCAN+rVV10 elastic constants in VASP, 4 runs (97 to 103 atoms): 1,235 to 1,750 s each on 16 vCPUs (AMD EPYC, Intel Xeon)."]}